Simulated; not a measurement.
{"formula": "Tl2CuI2F2", "space_group": "P-1", "property": "relaxed structure and formation energy", "method": {"name": "r²SCAN+U+rVV10 (U = 3 eV on Cu)", "program": "our DFT code", "known_error": "On oxides, oxysalts and halides of mono- and divalent Cu in our tests, each left out of the fit of its elements' energies, it missed measured formation enthalpies by 0.02 eV per atom on average. Its competing phases and elements may have used any of our builds. Put on one zero, their energies agreed within 0.13 meV per atom in nine of ten, but about one magnetic run in fifty ended in another state."}, "notes": ["A learned potential took the relaxation's first steps, and DFT finished it. No distortion of lower symmetry was looked for, except any that an order of spins or orbitals brings, so the crystal may be unstable against one.", "The values with spin–orbit coupling rest on a further run, with no atom moved and the spins started along c. All the others leave it out. In our tests on six compounds, our DFT code and VASP differed by 0.01 eV per atom on average in the coupling's effect on the formation energy.", "The hull is built from a list of measured and predicted phases of these elements, in the same method. Most of those were relaxed by a learned potential and then loosely by DFT, which in a few left the potential's cell as it was.", "The energies of the metals with a U, and of O₂, F₂ and Cl₂, each have a shift that is fitted to measured formation enthalpies.", "The formation energy is relative to hcp Tl, Cu's fitted energy, solid I₂ and F₂'s fitted energy.", "Our list of phases has no other structure of this formula, so none was compared.", "Its gap is called direct or indirect in the zone of the magnetic cell, which is twice as large as the crystal's primitive cell and folds its bands.", "In our tests on five chlorides and bromides, the gap in r²SCAN with a U was up to 1.5 eV too narrow. We have tested no fluoride, whose gap may be several eV too narrow.", "With spin–orbit coupling a gap in r²SCAN+U+rVV10 is usually too narrow, so it needn't be nearer the real one than the gap without.", "r²SCAN+U+rVV10 can choose the wrong magnetic order, or give one to a crystal that really has none.", "Where Cu is beyond divalent, the gap and the moments can be false: r²SCAN with a U gave both to LaCuO₃, whose films are paramagnetic metals (Wang et al., arXiv:2504.07369, 2025)."], "caution": "Some of these results are doubtful; see the notes after them.", "structure": {"cell": {"a": 4.298, "b": 6.598, "c": 7.054, "alpha": 99.85, "beta": 104.68, "gamma": 105.93}, "sites": [["Tl", "2i", 0.4378, 0.6294, 0.2605], ["Cu", "1a", 0, 0, 0], ["I", "2i", 0.226, 0.8225, 0.7067], ["F", "2i", 0.0948, 0.2648, 0.9279]], "relaxed_in": "r²SCAN+U+rVV10 (U = 3 eV on Cu)", "before_relaxation": {"source": "a calculated one from the Alexandria database", "space_group": "P-1", "cell": {"a": 4.409, "b": 6.702, "c": 7.441, "alpha": 102.51, "beta": 103.65, "gamma": 105.32}, "sites": [["Tl", "2i", 0.4404, 0.6422, 0.258], ["Cu", "1a", 0, 0, 0], ["I", "2i", 0.1967, 0.8096, 0.7093], ["F", "2i", 0.0953, 0.2626, 0.9321]]}}, "values": {"formation_energy_eV_per_atom": -1.199, "energy_above_hull_meV_per_atom": 42, "band_gap_eV": 0.7, "gap_is_direct": false, "least_direct_gap_eV": 0.87, "density_g_per_cm3": 7.06, "volume_Å3_per_atom": 25.68, "magnetic_order": "antiferromagnetic", "kind_of_order_is_decided_in_this_method": true, "net_moment_μB_per_formula_unit": 0.0, "formation_energy_with_spin_orbit_eV_per_atom": -1.144, "band_gap_with_spin_orbit_eV": 0.59, "dimensions_of_bonding": 2, "is_polar": false, "nearest_neighbours_Å": {"Cu–F": 1.87, "Tl–F": 2.67, "Cu–I": 2.72}, "neighbours": {"Tl": "3 F (1 at 2.67, 1 at 2.68 and 1 at 2.80 Å) and 5 I at 3.45 to 3.72 Å [1 more I at 4.27 Å]", "Cu": "2 F at 1.87 Å (180° apart) and 4 I (2 at 2.72 and 2 at 3.20 Å) [CuF₂I₄ octahedron, uneven bonds, angles 87 to 93°]", "I": "2 Cu at 2.72 and 3.20 Å and 5 Tl at 3.45 to 3.72 Å", "F": "1 Cu at 1.87 Å and 3 Tl (1 at 2.67, 1 at 2.68 and 1 at 2.80 Å)"}, "shortest_distances_of_other_pairs_Å": {"Tl–Cu": 3.9}, "lowest_mixture_of_other_formulas": [{"formula": "TlCuF3", "space_group": "I4/mcm", "share_of_atoms": 0.476, "formation_energy_eV_per_atom": -1.939, "structure_is_from": "our own calculations"}, {"formula": "Tl2CuI3", "space_group": "Pnnm", "share_of_atoms": 0.286, "formation_energy_eV_per_atom": -0.62, "structure_is_from": "the Materials Project"}, {"formula": "TlI", "space_group": "Cmcm", "share_of_atoms": 0.143, "formation_energy_eV_per_atom": -0.724, "structure_is_from": "the Materials Project"}, {"formula": "TlI3", "space_group": "Pnma", "share_of_atoms": 0.095, "formation_energy_eV_per_atom": -0.383, "structure_is_from": "the Materials Project"}], "energy_above_that_mixture_meV_per_atom": 42}, "notes_on_the_results": {"notes": ["Through its 5 I and 3 F, Tl shares faces with 3 Tl and 1 Cu, edges with 6 Tl and 3 Cu, and corners with 4 Tl and 4 Cu. Through its 4 I and 2 F, Cu shares faces with 2 Tl, edges with 6 Tl and 2 Cu, and corners with 8 Tl.", "The strongest bonds, judged by their lengths, form layers, and the shortest contact between those is Tl–I at 3.62 Å.", "Occupations of the d shells' natural orbitals, out of 1 for each spin, with U = 3 eV on Cu: Cu, majority 1.00 × 4, 0.98 and minority 1.00 × 3, 0.99, 0.41.", "The electrons with a U may settle in several states, and this is the lowest that a search found in this cell."]}, "run_times": {"relaxation_and_ground_state": ["The learned potential PET-MAD, first guess at the structure, which DFT may not use (7 atoms): 9 s on 4 vCPUs (AMD EPYC).", "Our DFT code, r²SCAN+U+rVV10 single point, 10 runs: from 14 s (14 atoms, 18 k-points, spin-polarised, light settings) to 29 s (7 atoms, 72 k-points, spin-polarised, light settings) on 4 vCPUs (Intel Xeon), summing to 4.0 min.", "Our DFT code, r²SCAN+U+rVV10 single point, 9 runs (spin-polarised): from 7 s (14 atoms, 36 k-points, light settings) to 35 s (7 atoms, 320 k-points) on 16 vCPUs (Intel Xeon), summing to 2.2 min.", "Our DFT code, r²SCAN+U+rVV10 search for the lowest filling of the orbitals, 2 runs (spin-polarised, light settings): 29 s (7 atoms, 18 k-points) and 54 s (14 atoms, 12 k-points) on 4 vCPUs (Intel Xeon).", "Our DFT code, r²SCAN+U+rVV10 relaxation, 4 runs (spin-polarised): from 13 s (7 atoms, 112 k-points, 7 steps) to 66 s (14 atoms, 140 k-points, 3 steps) on 16 vCPUs, summing to 2.4 min.", "Our DFT code, r²SCAN+U+rVV10 single point with band energies, 4 runs (14 atoms, spin-polarised): from 35 s (140 k-points, bands at 30 k-points) to 1.7 min (140 k-points, bands at 204 k-points) on 16 vCPUs (Intel Xeon), summing to 3.5 min.", "Our DFT code, r²SCAN+U+rVV10+SOC single point with band energies, 2 runs (14 atoms, 36 k-points): 28 s (with a search for the band edges over many further k-points) and 2.0 min (bands at 16 k-points) on 16 vCPUs.", "Together these used 3.2 vCPU-hours."]}}